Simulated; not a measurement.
{"formula": "Tl3Fe2Cl9", "space_group": "P-3m1", "property": "magnetic ground state among collinear orders", "method": {"name": "r²SCAN+U+rVV10 (U = 2.5 eV on Fe)", "program": "dft", "known_error": "On oxides and halides with a U in our tests, it told rightly whether a magnet has a net moment or is an antiferromagnet in 158 of 184, missed measured ordered moments by 0.3 μB on average, and gave an order to 10 of 11 that really have none. Its competing phases and elements may have used any of our builds. Put on one zero, their energies agreed within 0.13 meV per atom in nine of ten, but about one magnetic run in fifty ended in another state."}, "notes": ["The moments are spins alone, and a site's is that within a sphere whose radius is about 0.4 of its atom's shortest bond.", "A label such as Cl2 counts that element's sites, in the structure's order.", "The values with spin–orbit coupling rest on a further run, with no atom moved and the spins started along c. All the others leave it out.", "In our tests on five chlorides and bromides, the gap in r²SCAN with a U was up to 1.5 eV too narrow."], "caution": "Some of these results are doubtful; see the notes after them.", "values": {"magnetic_order": "antiferromagnetic", "kind_of_order_is_decided_in_this_method": true, "net_moment_μB_per_formula_unit": 0.0, "site_moments_μB": {"Fe": [3.96, -3.96], "Cl2": [0.14, -0.14]}, "with_spin_orbit": {"sizes_of_spin_moments_μB": {"Fe": 3.96}}, "without_it_on_the_same_k_points": {"sizes_of_spin_moments_μB": {"Fe": 3.96}}, "list_of_orders": [{"order": "the ground state's order (spins opposed in all of the Fe–Fe pairs at 5.07 Å and all at 6.64 Å)", "energy_meV_per_magnetic_atom": -81}, {"order": "spins opposed in all of the Fe–Fe pairs at 5.07 Å and none at 6.64 Å", "energy_meV_per_magnetic_atom": -77}, {"order": "spins opposed in 2/3 of the Fe–Fe pairs at 5.07 Å and 2/3 at 6.64 Å", "energy_meV_per_magnetic_atom": -61}, {"order": "spins opposed in 2/3 of the Fe–Fe pairs at 5.07 Å and 1/3 at 6.64 Å", "energy_meV_per_magnetic_atom": -60}, {"order": "parallel spins", "energy_meV_per_magnetic_atom": 0}]}, "structure": {"cell": {"a": 6.851, "c": 8.466}, "sites": [["Tl", "1a", 0, 0, 0], ["Tl", "2d", "1/3", "2/3", 0.3464], ["Fe", "2d", "1/3", "2/3", 0.8159], ["Cl", "3e", 0.5, 0, 0], ["Cl", "6i", 0.1693, 0.8307, 0.6752]], "relaxed_in": "r²SCAN+U+rVV10 (U = 2.5 eV on Fe)", "starting_structure": "a calculated one from the Alexandria database"}, "ground_state": {"method": "r²SCAN+U+rVV10", "program": "dft", "energy_above_hull_meV_per_atom": 0}, "notes_on_the_results": {"notes": ["By their coarse meshes of k-points, the list's energies can be several meV off.", "The crystal's strongest bonds, judged by their lengths, formed layers before its relaxation, and now form a three-dimensional network.", "Spins are opposed in all of the Fe–Fe pairs at 5.04 Å and in all at 6.65 Å. The spins form alternating (001) layers, 3.1 to 5.3 Å apart. The pairs that Cl bridges at over 140° are Fe–Cl–Fe at 5.04 Å (180°), all opposed.", "This is the lowest state found from nine collinear starts. The list's distances and energies, per Fe, are from rougher runs with fewer k-points, on the structure relaxed from parallel spins. With the two compared states relaxed and with the full k-points, this state lies 83 meV per Fe below parallel spins. The list leaves out further states, from −35 up."]}}